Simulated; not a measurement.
{"formula": "BaSrSb3", "space_group": "Pnna", "property": "Mössbauer parameters", "of": {"nucleus": "121Sb"}, "method": {"name": "r²SCAN+rVV10", "program": "dft", "known_error": "In our tests its isomer shifts missed 16 measured ones by 0.5 mm/s on average, and its quadrupole couplings missed 83 measured ones of various elements, three of them Sb's, by 10% in the median."}, "notes": ["The parameters are for atoms at rest. Velocities are for the γ ray of 37.13 keV. The coupling is eQVzz, for the ground level's tabulated quadrupole moment Q of −543 mb (Stone, IAEA, INDC(NDS)-0833, 2021). A site's number counts its element's sites in the structure's order.", "The isomer shift is against InSb, from the density at the nucleus by a straight line that is fitted to the measured shifts of 16 sites. In our tests that line put InSb itself at +0.47 mm/s, and not at zero. How well it ranks similar crystals hasn't been tested.", "Spin–orbit coupling is left out, which can move the gradients at and beside Sb. In our tests it moved some heavy elements' by next to nothing, and Bi's in Bi₂Se₃ by over half.", "Where the asymmetry is near 1, the signs and Vzz's axis say little."], "values": {"sites": {"Sb1": {"isomer_shift_mm_per_s": -0.9, "quadrupole_coupling_mm_per_s": -16.96, "Vzz_1e21_V_per_m2": 38.7, "asymmetry": 0.81, "Vzz_axis": "at 25° to its shortest bond (to Sb)"}, "Sb2": {"isomer_shift_mm_per_s": -1.04, "quadrupole_coupling_mm_per_s": 19.09, "Vzz_1e21_V_per_m2": -43.6, "asymmetry": 0.14, "Vzz_axis": "at 88° to its shortest bond (to Sb)"}}, "mean_isomer_shift_mm_per_s": -0.99}, "structure": {"cell": {"a": 15.298, "b": 6.782, "c": 6.686}, "sites": [["Ba", "4c", 0.25, 0, 0.0343], ["Sr", "4d", 0.5, 0.25, 0.25], ["Sb", "4d", 0.0711, 0.25, 0.25], ["Sb", "8e", 0.156, 0.5404, 0.9492]], "relaxed_in": "r²SCAN+rVV10", "starting_structure": "a calculated one from the Alexandria database"}, "ground_state": {"method": "r²SCAN+rVV10", "program": "dft", "energy_above_hull_meV_per_atom": 38, "magnetic_order": "none"}, "notes_on_the_results": {"notes": ["By Löwdin's projections, Sb1's valence shell holds 1.62 s and 3.59 p electrons, of which the p orbital along the axis of Vzz holds 0.92 electrons, and the two across it 1.33 each on average; Sb2's valence shell holds 1.62 s and 3.46 p electrons, of which the p orbital along the axis of Vzz holds 1.45 electrons, and the two across it 1.01 each on average. These counts move charge from anions to cations, so they compare only between sites with like neighbours, and to about 0.03 electron. In our tests such counts followed large changes of a gradient, but not always those of about 10%. In a few test crystals an s electron was worth about −19 mm/s of shift, and a p electron +1."]}, "run_times": {"this_property": ["r²SCAN+rVV10 single point with electric field gradients, 2 runs (20 atoms): 31 s (144 k-points) and 56 s (294 k-points) on 16 vCPUs (Intel Xeon).", "r²SCAN+rVV10 single point (20 atoms, 144 k-points): 60 s on 16 vCPUs (Intel Xeon).", "Together these used 39 vCPU-minutes."]}}